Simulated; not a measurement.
{"formula": "K2CuF4", "space_group": "Cmce", "property": "infrared spectrum", "method": {"name": "r²SCAN, from the harmonic vibrations at Γ and the Born charges, with those charges from Berry phases, and with the electronic permittivity in HSE06", "program": "dft", "known_error": "In our tests of r²SCAN on 200 measured infrared and Raman lines of 41 crystals, half of the frequencies were within 1.6% and nine in ten within 7%, soft ones worst, but no intensity was compared with a measurement; none of those tests was on a magnet."}, "notes": ["In our tests HSE06's electronic permittivity was 5% below the measured one in MnO, and 7 to 25% below PBEsol+U's in four oxides.", "By symmetry, the optical modes are 4Ag + 5B1g + 5B2g + 4B3g, seen in Raman spectra alone; 7B1u + 7B2u + 3B3u, seen in infrared spectra alone; and 4Au, seen in neither.", "Only a few kinds of bond are examined in naming a mode's motion, so it may also stretch others.", "The lines are at their harmonic, transverse frequencies. Stability away from Γ wasn't calculated. Intensities are areas, averaged over directions and for a mole of the formula as it's written. A relative one has the largest as 100, and is null where symmetry forbids the line. Brackets give the direction of the field that is absorbed. Only the main shares of the kinetic energy are given.", "The remaining notes are on the crystal's structure and ground state.", "r²SCAN can choose the wrong magnetic order, or give one to a crystal that really has none."], "caution": "The crystal's structure or ground state is in some doubt; see the notes after the results.", "values": {"infrared_active_lines": 17, "strongest_line_cm-1": 416, "its_intensity_km_per_mol": 272, "total_intensity_km_per_mol": 1179, "highest_polar_longitudinal_frequency_cm-1": 526, "lines": [{"frequency_cm-1": 54, "symmetry": "B1g", "relative_intensity": null, "raman_active": true, "kinetic_energy": "F 77%, K 23%"}, {"frequency_cm-1": 64, "symmetry": "B2g", "relative_intensity": null, "raman_active": true, "kinetic_energy": "F 72%, K 28%"}, {"frequency_cm-1": 102, "symmetry": "B1u (∥ c)", "relative_intensity": 11, "raman_active": false, "kinetic_energy": "K 79%"}, {"frequency_cm-1": 104, "symmetry": "B1g", "relative_intensity": null, "raman_active": true, "kinetic_energy": "K 100%"}, {"frequency_cm-1": 104, "symmetry": "B2g", "relative_intensity": null, "raman_active": true, "kinetic_energy": "K 100%"}, {"frequency_cm-1": 107, "symmetry": "B2u (∥ b)", "relative_intensity": 34, "raman_active": false, "kinetic_energy": "K 56%, F 34%"}, {"frequency_cm-1": 110, "symmetry": "B1u (∥ c)", "relative_intensity": 25, "raman_active": false, "kinetic_energy": "K 63%, F 23%"}, {"frequency_cm-1": 117, "symmetry": "Au", "relative_intensity": null, "raman_active": false, "kinetic_energy": "K 44%, Cu 31%, F 25%"}, {"frequency_cm-1": 119, "symmetry": "Ag", "relative_intensity": null, "raman_active": true, "kinetic_energy": "F 100%"}, {"frequency_cm-1": 121, "symmetry": "B2u (∥ b)", "relative_intensity": 2, "raman_active": false, "kinetic_energy": "K 86%"}, {"frequency_cm-1": 122, "symmetry": "B1g", "relative_intensity": null, "raman_active": true, "kinetic_energy": "K 76%, F 24%"}, {"frequency_cm-1": 138, "symmetry": "B2g", "relative_intensity": null, "raman_active": true, "kinetic_energy": "F 93%"}, {"frequency_cm-1": 138, "symmetry": "B1g", "relative_intensity": null, "raman_active": true, "kinetic_energy": "F 99%"}, {"frequency_cm-1": 139, "symmetry": "B1u (∥ c)", "relative_intensity": 1, "raman_active": false, "kinetic_energy": "F 78%, Cu 18%"}, {"frequency_cm-1": 149, "symmetry": "B2g", "relative_intensity": null, "raman_active": true, "kinetic_energy": "K 65%, F 35%"}, {"frequency_cm-1": 151, "symmetry": "B2u (∥ b)", "relative_intensity": 1, "raman_active": false, "kinetic_energy": "F 67%, Cu 33%"}, {"frequency_cm-1": 156, "symmetry": "B3g", "relative_intensity": null, "raman_active": true, "kinetic_energy": "K 95%"}, {"frequency_cm-1": 160, "symmetry": "Au", "relative_intensity": null, "raman_active": false, "kinetic_energy": "K 55%, F 24%, Cu 21%"}, {"frequency_cm-1": 170, "symmetry": "B3u (∥ a)", "relative_intensity": 34, "raman_active": false, "kinetic_energy": "K 64%, Cu 20%, F 16%"}, {"frequency_cm-1": 175, "symmetry": "B1u (∥ c)", "relative_intensity": 0, "raman_active": false, "kinetic_energy": "F 68%, Cu 22%"}, {"frequency_cm-1": 175, "symmetry": "B2u (∥ b)", "relative_intensity": 0, "raman_active": false, "kinetic_energy": "F 70%, Cu 18%"}, {"frequency_cm-1": 187, "symmetry": "Ag", "relative_intensity": null, "raman_active": true, "kinetic_energy": "K 100%"}, {"frequency_cm-1": 225, "symmetry": "B1u (∥ c)", "relative_intensity": 47, "raman_active": false, "kinetic_energy": "F 63%, Cu 35%"}, {"frequency_cm-1": 226, "symmetry": "B2u (∥ b)", "relative_intensity": 48, "raman_active": false, "kinetic_energy": "F 66%, Cu 32%"}, {"frequency_cm-1": 233, "symmetry": "Au", "relative_intensity": null, "raman_active": false, "kinetic_energy": "F 81%, Cu 18%"}, {"frequency_cm-1": 243, "symmetry": "B3g", "relative_intensity": null, "raman_active": true, "kinetic_energy": "F 96%"}, {"frequency_cm-1": 247, "symmetry": "B1g", "relative_intensity": null, "raman_active": true, "kinetic_energy": "F 100%"}, {"frequency_cm-1": 250, "symmetry": "B1u (∥ c)", "relative_intensity": 1, "raman_active": false, "kinetic_energy": "F 50%, Cu 46%"}, {"frequency_cm-1": 251, "symmetry": "B2g", "relative_intensity": null, "raman_active": true, "kinetic_energy": "F 100%"}, {"frequency_cm-1": 255, "symmetry": "B2u (∥ b)", "relative_intensity": 0, "raman_active": false, "kinetic_energy": "F 52%, Cu 42%"}, {"frequency_cm-1": 278, "symmetry": "B3u (∥ a)", "relative_intensity": 12, "raman_active": false, "kinetic_energy": "F 80%, Cu 20%"}, {"frequency_cm-1": 302, "symmetry": "B3g", "relative_intensity": null, "raman_active": true, "kinetic_energy": "F 99%", "motion": "stretches Cu–F"}, {"frequency_cm-1": 330, "symmetry": "Ag", "relative_intensity": null, "raman_active": true, "kinetic_energy": "F 100%", "motion": "stretches Cu–F"}, {"frequency_cm-1": 401, "symmetry": "Ag", "relative_intensity": null, "raman_active": true, "kinetic_energy": "F 100%", "motion": "stretches Cu–F"}, {"frequency_cm-1": 416, "symmetry": "B3u (∥ a)", "relative_intensity": 100, "raman_active": false, "kinetic_energy": "F 69%, Cu 31%", "motion": "stretches Cu–F"}, {"frequency_cm-1": 420, "symmetry": "Au", "relative_intensity": null, "raman_active": false, "kinetic_energy": "F 70%, Cu 30%", "motion": "stretches Cu–F"}, {"frequency_cm-1": 466, "symmetry": "B3g", "relative_intensity": null, "raman_active": true, "kinetic_energy": "F 100%", "motion": "stretches Cu–F"}, {"frequency_cm-1": 482, "symmetry": "B1u (∥ c)", "relative_intensity": 57, "raman_active": false, "kinetic_energy": "F 71%, Cu 29%", "motion": "stretches Cu–F"}, {"frequency_cm-1": 482, "symmetry": "B2u (∥ b)", "relative_intensity": 57, "raman_active": false, "kinetic_energy": "F 71%, Cu 29%", "motion": "stretches Cu–F"}]}, "structure": {"cell": {"a": 12.695, "b": 5.835, "c": 5.835}, "sites": [["K", "8d", 0.3584, 0, 0], ["Cu", "4a", 0, 0, 0], ["F", "8d", 0.1531, 0, 0], ["F", "8f", 0, 0.2304, 0.2304]], "relaxed_in": "r²SCAN", "starting_structure": "a measured one from the Crystallography Open Database"}, "ground_state": {"method": "r²SCAN", "program": "dft", "energy_above_hull_meV_per_atom": 0, "magnetic_order": "ferromagnetic", "kind_of_order_is_decided_in_this_method": false}, "notes_on_the_results": {"notes": ["The Born charges, as means over directions and each element's atoms, are 1.18 for K, 1.94 for Cu and −1.07 for F. A line's dipole needn't follow from the mean Born charges, since their principal values run from 1.56 to 2.37 for Cu and from −1.69 to −0.70 for F.", "The remaining notes are on the crystal's structure and ground state.", "The magnetic order is undecided, since the lowest states are too close to rank with confidence.", "Without a U, the gap in r²SCAN of a compound with moments on an open d shell can be several times too narrow."]}, "run_times": {"this_property": ["r²SCAN finite-difference Γ-point phonons with their ground state (14 atoms, 120 k-points, spin-polarised): 2.0 min on 16 vCPUs (AMD EPYC).", "r²SCAN single point with Berry-phase polarisation, 13 runs (14 atoms, 7×7×7 k-mesh, spin-polarised): 10 to 58 s each on 16 vCPUs, summing to 6.7 min.", "HSE06 single point (14 atoms, 36 k-points, spin-polarised): 24 s on 16 vCPUs (AMD EPYC).", "HSE06 DFPT permittivity and Born charges with their ground state (14 atoms, 36 k-points, further k-points of its own for the field's response, spin-polarised): 6.0 min on 32 vCPUs (Intel Xeon).", "Together these used 5.6 vCPU-hours."]}}